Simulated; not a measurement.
{"formula": "Y2MgAg2", "space_group": "P4/mbm", "property": "Bader charges", "method": {"name": "r²SCAN, with Bader's analysis of the density", "program": "our DFT code", "known_error": "In our tests on over 100 crystals, our DFT code's and VASP's mean charges of an element differed by 0.01 e in the median, and by about 0.3 e at most, in perchlorates, where our DFT code's match a calculation with all the electrons."}, "notes": ["A Bader charge is not an oxidation state: in a salt it's usually smaller, and in an alloy it also counts how the atoms share the space.", "Our own script averages the atoms' charges, and gives any maximum of the density on a bond between two like atoms of a non-metal or metalloid to those atoms.", "Electrons between the atoms, as in an electride, count as an atom's unless the density has a maximum there."], "values": {"mean_charges_e": {"Y": 1.59, "Mg": 0.93, "Ag": -2.05}, "mean_basin_volumes_Å3": {"Y": 17.9, "Mg": 14.6, "Ag": 35.6}}, "structure": {"cell": {"a": 7.971, "c": 3.83}, "sites": [["Y", "4g", 0.1692, 0.6692, 0], ["Mg", "2b", 0, 0, 0.5], ["Ag", "4h", 0.3716, 0.8716, 0.5]], "relaxed_in": "r²SCAN", "starting_structure": "a calculated one from the Alexandria database"}, "ground_state": {"method": "r²SCAN", "program": "our DFT code", "energy_above_hull_meV_per_atom": 15, "magnetic_order": "none"}, "run_times": {"this_property": ["Our DFT code, r²SCAN single point with Bader charges (10 atoms, 350 k-points): 26 s on 4 vCPUs (AMD EPYC)."]}}